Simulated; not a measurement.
{"formula": "CsCdP3O9", "space_group": "Pnma", "property": "point defect", "of": {"defect": "In on Cd's site"}, "method": {"name": "HSE06 supercell at one k-point, with the atoms held where r²SCAN left them after a search in PBEsol, and corrected for its size", "program": "VASP 6.6.1, with our DFT code for the band gap and the permittivities, and pydefect 0.10.1 for the correction"}, "notes": ["Charges from +1 to −1 were calculated, in a supercell of 112 atoms whose images lie 12.2 Å apart. There, at one mean-value k-point, away from Γ, VASP relaxed eleven defect structures with PBEsol, and then, with r²SCAN, the best at each charge that the defect held. A relaxation stops, often at its first step in the second functional, once it is predicted to gain under 4 meV more in the first or 8 meV in the second, and that gain is counted. One that runs out of steps may have up to 50 meV left. The size correction (after Kumagai and Oba) uses a static permittivity of 5.2 to 6.8 by axis.", "Only the nearest neighbours are listed, so longer bonds may be left out.", "The remaining notes are on the crystal's structure and ground state.", "The gap in r²SCAN is typically 20 to 30% too narrow, by our tests."], "caution": "Some of these results are doubtful; see the notes after them.", "values": {"host_band_gap_eV": 6.42, "stable_charges": [1, -1], "transition_levels": [{"charges": "+1/-1", "above_valence_band_eV": 4.97, "below_conduction_band_eV": 1.46}]}, "structure": {"cell": {"a": 9.622, "b": 7.533, "c": 12.69}, "sites": [["Cs", "4c", 0.1141, 0.25, 0.0838], ["Cd", "4c", 0.4857, 0.25, 0.7212], ["P", "4c", 0.2042, 0.25, 0.5412], ["P", "8d", 0.2479, 0.0517, 0.3506], ["O", "4c", 0.0966, 0.25, 0.6237], ["O", "4c", 0.293, 0.25, 0.3159], ["O", "4c", 0.3553, 0.25, 0.5681], ["O", "8d", 0.121, 0.049, 0.8679], ["O", "8d", 0.1431, 0.5143, 0.2744], ["O", "8d", 0.1735, 0.0852, 0.4624]], "relaxed_in": "r²SCAN", "starting_structure": "a measured one from the Crystallography Open Database"}, "ground_state": {"method": "r²SCAN", "program": "our DFT code", "energy_above_hull_meV_per_atom": 0, "magnetic_order": "none"}, "notes_on_the_results": {"notes": ["VASP then ran HSE06 on three of the defect's structures and on the perfect cell, with the atoms held. Those are the states that were stable in r²SCAN or might become so, and the hybrid hasn't tested any other charge. The valence-band top is the perfect cell's highest level, moved by r²SCAN's step from its k-point to the true top, and the gap of 6.4 eV is HSE06's by our DFT code.", "As the Fermi level rises through the gap, the defect's charge goes from +1 to −1. (+1/−1) lies 4.97 eV above the valence-band top and 1.46 eV below the conduction-band bottom. It takes more than one electron at once (negative U), and there the charge 0 lies 0.21 eV higher.", "Counting from the valence-band top, the study from r²SCAN's energies, in the same gap, has (+1/−1) at 5.00 eV.", "At a charge of +1, it has 6 O at 2.14 to 2.17 Å, where Cd had 6 O at 2.24 to 2.31 Å. At a charge of −1, it has 6 O at 2.54 to 2.70 Å, where Cd had 6 O at 2.24 to 2.31 Å, and lies 0.3 Å off the site, and one O atom has moved 0.9 Å off its site.", "HSE06 often makes so wide a gap too narrow, by a few tenths of an eV or, in the widest, by over 2 eV, so levels may lie further from one edge or both than is given, and one just inside the true gap may be missed."], "on_the_method": {"known_error": "Twenty donors' levels were 0.13 eV from measured ones on average, but the eight deeper than 0.1 eV were 0.3 off and the worst 1.2."}}, "run_times": {"this_property": ["Our DFT code, r²SCAN single point (56 atoms, 12 k-points): 29 s on 4 vCPUs (AMD EPYC).", "Our DFT code, HSE06 single point with band energies (56 atoms, 8 k-points, bands at 1 k-point): 3.2 min on 32 vCPUs (AMD EPYC).", "Our DFT code, r²SCAN single point with band energies (56 atoms, 24 k-points, bands at 4 k-points): 18 s on 16 vCPUs (AMD EPYC).", "Our DFT code, r²SCAN DFPT Γ-point phonons, permittivity and Born charges with their ground state (56 atoms, 12 k-points, further k-points of its own for the field's response): 4.2 min on 16 vCPUs (AMD EPYC).", "pydefect, finite-size charge corrections, 12 runs: 2 to 3 s each on 4 vCPUs, summing to 29 s.", "Its runs, timed or not, include those on the perfect crystal, and the semilocal search for the defect's structures."]}}